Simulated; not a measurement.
{"formula": "Sr2CuAuSb2", "space_group": "P-6m2", "property": "Bader charges", "method": {"name": "r²SCAN+rVV10, with Bader's analysis of the density", "program": "our DFT code", "known_error": "In our tests on over 100 crystals, our DFT code's and VASP's mean charges of an element differed by 0.01 e in the median, and by about 0.3 e at most, in perchlorates, where our DFT code's match a calculation with all the electrons."}, "notes": ["Sites are numbered by element in the order of the structure's list, and are given only where an element's atoms differ by 0.05 e or more.", "A Bader charge is not an oxidation state: in a salt it's usually smaller, and in an alloy it also counts how the atoms share the space.", "Our own script averages the atoms' charges, and gives any maximum of the density on a bond between two like atoms of a non-metal or metalloid to those atoms.", "Electrons between the atoms, as in an electride, count as an atom's unless the density has a maximum there.", "The values leave out spin–orbit coupling."], "caution": "The crystal's structure or ground state is in some doubt; see the notes after the results.", "structure": {"cell": {"a": 4.615, "c": 8.723}, "sites": [["Sr", "2g", 0, 0, 0.2485], ["Cu", "1c", "1/3", "2/3", 0], ["Au", "1f", "2/3", "1/3", 0.5], ["Sb", "1d", "1/3", "2/3", 0.5], ["Sb", "1e", "2/3", "1/3", 0]], "relaxed_in": "r²SCAN+rVV10", "starting_structure": "a calculated one from the Open Quantum Materials Database"}, "values": {"mean_charges_e": {"Sr": 1.44, "Cu": -0.24, "Au": -0.92, "Sb": -0.86}, "charges_of_unlike_sites_e": {"Sb1": -0.54, "Sb2": -1.18}, "mean_basin_volumes_Å3": {"Sr": 19.7, "Cu": 20.9, "Au": 29.1, "Sb": 35.8}}, "ground_state": {"method": "r²SCAN+rVV10", "program": "our DFT code", "energy_above_hull_meV_per_atom": 14, "magnetic_order": "none"}, "notes_on_the_results": {"notes": ["The remaining notes are on the crystal's structure and ground state.", "The crystal's relaxation began in space group P3m1 with 6 atoms in the primitive cell, and ended within 0.03 Å of the higher symmetry of space group P-6m2.", "The ground state's bands, in r²SCAN+rVV10, touch or overlap only slightly, and that functional can close a real gap."]}, "run_times": {"this_property": ["Our DFT code, r²SCAN+rVV10 single point with Bader charges (6 atoms, 726 k-points): 44 s on 4 vCPUs (Intel Xeon)."]}}